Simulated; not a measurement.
{"formula": "Ag2BeSiTe4", "space_group": "I-4", "property": "Seebeck coefficient against doping and temperature", "of": {"carriers": "electrons"}, "method": {"name": "Boltzmann equation at a constant relaxation time, on r²SCAN's bands with spin–orbit coupling and without rVV10", "program": "The DFT code and BoltzTraP2 26.3.1"}, "notes": ["BoltzTraP2 interpolated the bands from 294 k-points that symmetry leaves distinct, and misses further points near the edges by about 1 meV.", "Each mass is that of one parabolic band with as many electrons and the same conductivity or Seebeck coefficient.", "The values without an axis are for grains of all orientations side by side.", "While one sign of carrier conducts, the coefficient depends on how the relaxation time changes with energy, and not on its length. The second set of values has scattering in proportion to the density of states, which in doped crystals missed measurements by more, nearly always falling short, and sometimes had the wrong sign.", "The highest power factor is sought among the dopings of 10¹⁷ to 10²¹ per cm³ that give the coefficient the carriers' own sign, and leave the Fermi level within 0.5 eV of the gap.", "Doping only moves the Fermi level in the static crystal's bands, which is crude at 10²¹ per cm³. Phonon drag and polarons are left out, and whether the crystal can be so doped or so heated isn't calculated.", "The remaining notes are on the crystal's structure and ground state.", "r²SCAN+rVV10 puts Cu's and Ag's filled d levels too high, so such a compound's gap is typically 0.6 to 1.1 eV too narrow, and can close.", "With spin–orbit coupling a gap in r²SCAN+rVV10 is usually too narrow, so it needn't be nearer the real one than the gap without."], "caution": "Some of these results are doubtful; see the notes after them.", "structure": {"cell": {"a": 6.231, "c": 11.378}, "sites": [["Ag", "2a", 0, 0, 0], ["Ag", "2c", 0, 0.5, 0.25], ["Be", "2b", 0, 0, 0.5], ["Si", "2d", 0, 0.5, 0.75], ["Te", "8g", 0.2119, 0.2455, 0.6205]], "relaxed_in": "r²SCAN+rVV10", "starting_structure": "a calculated one from the Alexandria database"}, "values": {"net_doping_per_cm3": [1e+18, 1e+19, 1e+20, 1e+21], "seebeck_coefficient_microvolt_per_K": {"300 K": [-424, -232, -84, -38], "600 K": [-529, -334, -162, -70], "900 K": [-600, -410, -227, -97]}, "seebeck_coefficient_with_scattering_by_density_of_states_microvolt_per_K": {"300 K": [-369, -179, -36, 37], "600 K": [-456, -260, -83, 37], "900 K": [-511, -320, -132, 13]}, "seebeck_coefficient_by_axis_microvolt_per_K": {"a": {"300 K": [-426, -234, -86, -40], "600 K": [-532, -337, -165, -74], "900 K": [-605, -414, -231, -100]}, "c": {"300 K": [-419, -227, -79, -29], "600 K": [-520, -325, -152, -59], "900 K": [-586, -397, -214, -84]}}, "conductivity_over_relaxation_time_1e18_per_ohm_m_s": {"300 K": [0.079, 0.78, 6.7, 33], "600 K": [0.066, 0.65, 5.7, 29], "900 K": [0.05, 0.49, 4.4, 25]}, "conductivity_over_relaxation_time_by_axis_1e18_per_ohm_m_s": {"a": {"300 K": [0.084, 0.83, 7.3, 38], "600 K": [0.072, 0.71, 6.3, 34], "900 K": [0.055, 0.54, 4.9, 29]}, "c": {"300 K": [0.069, 0.68, 5.5, 23], "600 K": [0.055, 0.54, 4.6, 20], "900 K": [0.039, 0.38, 3.4, 17]}}, "undoped_seebeck_coefficient_microvolt_per_K": {"600 K": -82, "900 K": -6}, "undoped_seebeck_coefficient_with_scattering_by_density_of_states_microvolt_per_K": {"600 K": 112, "900 K": 46}, "undoped_seebeck_coefficient_by_axis_microvolt_per_K": {"a": {"600 K": -157, "900 K": -52}, "c": {"600 K": 77, "900 K": 101}}, "undoped_conductivity_over_relaxation_time_1e18_per_ohm_m_s": {"600 K": 8.5e-05, "900 K": 0.0061}, "undoped_conductivity_over_relaxation_time_by_axis_1e18_per_ohm_m_s": {"a": {"600 K": 8.7e-05, "900 K": 0.0064}, "c": {"600 K": 8.2e-05, "900 K": 0.0055}}, "undoped_carriers_of_each_sign_per_cm3": {"600 K": 690000000000000.0, "900 K": 6.3e+16}, "fermi_level_above_the_conduction_band_bottom_eV": {"300 K": [-0.06, 0.0, 0.11, 0.33], "600 K": [-0.19, -0.07, 0.08, 0.3], "900 K": [-0.35, -0.17, 0.02, 0.27]}, "conductivity_mass_in_electron_masses": {"300 K": [0.36, 0.36, 0.42, 0.86], "600 K": [0.43, 0.43, 0.49, 0.96], "900 K": [0.57, 0.58, 0.64, 1.1]}, "seebeck_mass_in_electron_masses": {"300 K": [0.58, 0.59, 0.64, 1.3], "600 K": [0.66, 0.66, 0.73, 1.2], "900 K": [0.8, 0.81, 0.86, 1.2]}, "highest_power_factor_over_relaxation_time_1e10_W_per_m_K2_s": {"300 K": 5.2, "600 K": 16, "900 K": 27}, "doping_at_that_power_factor_per_cm3": {"300 K": 4e+19, "600 K": 3e+20, "900 K": 4e+20}, "seebeck_coefficient_at_that_power_factor_microvolt_per_K": {"300 K": -135, "600 K": -104, "900 K": -143}, "gap_of_these_bands_eV": 1.11}, "ground_state": {"method": "r²SCAN+rVV10", "program": "dft", "energy_above_hull_meV_per_atom": 4, "magnetic_order": "none"}, "notes_on_the_results": {"notes": ["The bands have a gap of 1.11 eV, against a gap of 1.27 eV without spin–orbit coupling.", "Within 0.3 eV of their bottom, the conduction bands have minima at the zone-boundary point k = (0.5, 0.5, 0) (2 valleys), at Γ (one valley, 0.15 eV higher) and at the zone-boundary point k = (0, 0, 1) (one valley, 0.26 eV higher). Here k is in the reciprocal axes of the conventional cell. Valleys with a barrier of under 15 meV between them count as one.", "The undoped values hang on the gap, and the coefficient above all on the assumption that electrons and holes have the same relaxation time. At 600 and 900 K the two sets disagree even in its sign, so the bands alone don't settle it. At 600 and 900 K they hold only for a perfect crystal, since a real one's defects can outnumber so few carriers. At 600 K the coefficient can be tens of μV/K off, since the sums count no state over 18 kT from the Fermi level. At 300 K the gap is too wide for the sums to give them."], "on_the_method": {"known_error": "In our only tests with gaps over 1 eV in r²SCAN, on three oxides and TiCoSb, whose gaps reach 2.2 eV, it fell short of all 14 measured coefficients, typically by a third."}}, "run_times": {"this_property": ["r²SCAN single point, 2 runs (8 atoms): 8 s (4×4×4 k-mesh) and 15 s (200 k-points) on 4 vCPUs (AMD EPYC).", "r²SCAN single point with band energies, 2 runs (8 atoms, 4×4×4 k-mesh): 15 s (bands at 23 k-points) and 23 s (bands at 63 k-points) on 4 vCPUs (AMD EPYC).", "r²SCAN+SOC single point with band energies, 3 runs (8 atoms, 4×4×4 k-mesh): from 18 s (bands at 34 k-points) to 60 s (bands at 160 k-points) on 16 vCPUs (AMD EPYC), summing to 2.1 min.", "r²SCAN+SOC single point with band energies (8 atoms, 4×4×4 k-mesh, bands at 3 k-points): 24 s on 4 vCPUs (AMD EPYC).", "BoltzTraP2, band interpolation and Boltzmann transport (8 atoms, 14 bands, 294 irreducible k-points): 16 s on 4 vCPUs (AMD EPYC).", "BoltzTraP2, band interpolation and search for valleys (8 atoms, 14 bands, 294 irreducible k-points): 11 s on 4 vCPUs (AMD EPYC).", "Together these used 41 vCPU-minutes."]}}